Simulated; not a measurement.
{"formula": "BaLa2(Te3O8)(TeO3)2", "space_group": "C2/c", "property": "phonon spectrum", "method": {"name": "harmonic phonons by finite displacements in r²SCAN", "program": "The DFT code for the forces and phonopy 4.13 for the interpolation, with our own scripts for the force constants and sums", "known_error": "In our tests of r²SCAN on insulators without moments, the highest optical frequency at Γ, without any longitudinal shift, was typically 1.3% from the measured one (91 crystals) and the entropy at 298 K 1.2% (62), with nine in ten within about 6 and 4%, but one soft polar mode was 30% too low."}, "notes": ["The force constants are from frozen waves at 6 distinct wavevectors, on a superlattice that is at least 12 Å across.", "The LO–TO splitting is from Born charges and ε∞ found by perturbation theory with r²SCAN.", "The optical frequencies at Γ are without the shift of the longitudinal modes.", "The sums over the modes are given whether or not the crystal survives to each temperature, and leave out anharmonicity and thermal expansion.", "An instability between the calculated wavevectors could be missed, as could a weak one to a uniform strain.", "The Debye temperature is that of a Debye spectrum with the same mean frequency, and can lie far from the usual one, which rests on the sound waves.", "The dispersion's lines are in the reciprocal axes of the conventional cell, and run from Γ up to the wave that doubles the primitive cell. A point with * is interpolated, which is least sure for the lowest branches, and can make a real mode imaginary. At ζ = 0 the longitudinal modes have their shift for that direction. Only the lowest and the highest modes are listed, and … stands for the rest.", "Wavevectors q are in the reciprocal axes of the conventional cell.", "The values leave out spin–orbit coupling.", "The remaining notes are on the crystal's structure and ground state.", "The gap in r²SCAN is typically 20 to 30% too narrow, by our tests."], "values": {"has_imaginary_modes": false, "highest_frequency_cm-1": 815, "optical_frequencies_at_gamma_cm-1": [37, 37, 48, 50, 54, 59, 61, 72, 75, 76, 76, 78, 79, 81, 84, 84, 88, 88, 91, 93, 94, 94, 107, 109, 109, 112, 114, 119, 120, 120, 121, 124, 129, 136, 136, 137, 137, 141, 143, 148, 152, 153, 154, 155, 160, 166, 168, 171, 175, 175, 177, 177, 178, 190, 190, 196, 204, 212, 212, 223, 225, 228, 228, 231, 236, 243, 244, 250, 253, 254, 270, 275, 277, 280, 291, 291, 298, 308, 318, 321, 321, 324, 330, 343, 363, 364, 369, 369, 372, 378, 379, 390, 392, 397, 403, 408, 413, 424, 424, 450, 453, 601, 608, 609, 611, 632, 634, 636, 652, 657, 667, 669, 673, 677, 693, 699, 705, 706, 711, 744, 748, 749, 751, 757, 758, 771, 773, 777, 810], "highest_longitudinal_frequency_at_gamma_cm-1": 815, "frequencies_at_zone_boundary_cm-1": {"q = (0, 0, 1/2)": [26, 26, 32, 32, 38, 38, 52, 52, 58, 58, 67, 67, 72, 72, 78, 78, 83, 83, 89, 89, 96, 96, 96, 96, 100, 100, 105, 105, 113, 113, 117, 117, 121, 121, 126, 126, 137, 137, 144, 144, 146, 146, 150, 150, 157, 157, 158, 158, 168, 168, 169, 169, 175, 175, 180, 180, 191, 191, 199, 199, 213, 213, 227, 227, 228, 228, 237, 237, 243, 243, 260, 260, 267, 267, 279, 279, 284, 284, 294, 294, 316, 316, 324, 324, 336, 336, 356, 356, 368, 368, 374, 374, 384, 384, 393, 393, 398, 398, 417, 417, 423, 423, 452, 452, 609, 609, 616, 616, 633, 633, 648, 648, 667, 667, 673, 673, 694, 694, 698, 698, 711, 711, 747, 747, 751, 751, 757, 757, 773, 773, 813, 813], "q = (1, 0, 0)": [29, 33, 39, 43, 43, 44, 46, 50, 53, 61, 62, 64, 72, 76, 77, 77, 83, 85, 90, 91, 91, 93, 94, 100, 103, 104, 106, 108, 112, 113, 114, 115, 119, 120, 120, 129, 132, 133, 144, 146, 146, 147, 153, 153, 154, 158, 159, 160, 161, 169, 170, 171, 172, 181, 183, 190, 192, 194, 194, 195, 212, 216, 223, 228, 230, 230, 233, 235, 240, 241, 255, 256, 268, 274, 274, 275, 281, 285, 294, 302, 315, 320, 320, 323, 323, 327, 350, 358, 367, 369, 375, 376, 376, 377, 382, 387, 392, 406, 418, 419, 429, 452, 452, 456, 601, 603, 611, 612, 632, 634, 638, 657, 663, 671, 672, 680, 685, 688, 698, 699, 717, 724, 745, 745, 752, 753, 757, 758, 778, 779, 781, 805], "q = (1, 0, 1/2)": [31, 31, 40, 40, 44, 44, 51, 51, 61, 61, 64, 64, 70, 70, 79, 79, 82, 82, 88, 88, 93, 93, 96, 96, 102, 102, 109, 109, 110, 110, 116, 116, 121, 121, 127, 127, 131, 131, 138, 138, 148, 148, 151, 151, 155, 155, 160, 160, 166, 166, 174, 174, 176, 176, 180, 180, 192, 192, 205, 205, 217, 217, 225, 225, 229, 229, 234, 234, 246, 246, 254, 254, 268, 268, 275, 275, 282, 282, 293, 293, 315, 315, 320, 320, 329, 329, 354, 354, 367, 367, 375, 375, 379, 379, 387, 387, 399, 399, 421, 421, 428, 428, 454, 454, 607, 607, 611, 611, 634, 634, 648, 648, 665, 665, 677, 677, 692, 692, 697, 697, 723, 723, 747, 747, 752, 752, 758, 758, 775, 775, 796, 796], "q = (1/2, 1/2, 1/2)": [38, 42, 44, 46, 54, 56, 58, 61, 65, 66, 66, 70, 72, 74, 76, 80, 82, 87, 90, 90, 92, 92, 95, 95, 98, 104, 105, 109, 111, 112, 115, 116, 118, 119, 122, 126, 126, 129, 132, 136, 137, 144, 148, 149, 154, 154, 159, 163, 165, 166, 170, 170, 172, 177, 178, 185, 190, 193, 195, 198, 207, 210, 222, 225, 230, 234, 238, 240, 242, 242, 260, 261, 269, 270, 275, 276, 284, 286, 293, 295, 312, 315, 318, 321, 325, 331, 358, 362, 363, 363, 373, 376, 381, 384, 386, 388, 393, 398, 405, 408, 425, 433, 438, 445, 600, 603, 627, 636, 638, 640, 645, 654, 660, 663, 665, 670, 686, 691, 703, 713, 722, 725, 731, 734, 755, 756, 761, 763, 776, 777, 786, 788], "q = (1/2, 1/2, 0)": [40, 42, 46, 51, 51, 57, 58, 64, 64, 65, 68, 68, 71, 77, 79, 80, 81, 82, 84, 86, 87, 93, 94, 97, 99, 102, 106, 109, 111, 112, 116, 120, 120, 121, 123, 125, 131, 131, 131, 137, 139, 141, 145, 146, 150, 154, 157, 161, 162, 170, 170, 173, 175, 176, 178, 182, 189, 193, 200, 203, 206, 210, 214, 228, 230, 236, 237, 240, 242, 242, 254, 267, 268, 270, 274, 279, 282, 285, 291, 295, 310, 314, 318, 323, 330, 332, 355, 362, 363, 364, 373, 376, 381, 382, 387, 387, 392, 399, 408, 409, 425, 429, 441, 443, 601, 602, 626, 629, 641, 648, 649, 650, 659, 660, 667, 670, 686, 690, 704, 714, 715, 730, 731, 739, 754, 754, 760, 770, 770, 776, 785, 788]}, "dispersion_cm-1": {"(ζ, 0, 0)": {"ζ = 0": [0, 0, 0, 37, 37, 48, 50, 54, 61, 61, 72, 75, 75, 76, 78, 80, 81, "…", 758, 773, 777, 782, 810], "ζ = 1/2*": [18, 21, 31, 35, 38, 49, 49, 55, 55, 59, 69, 71, 72, 77, 77, "…", 758, 775, 778, 781, 808], "ζ = 1": [29, 33, 39, 43, 43, 44, 46, 50, 53, 61, 62, 64, 72, 76, 77, "…", 758, 778, 779, 781, 805]}, "(0, ζ, 0)": {"ζ = 0": [0, 0, 0, 37, 48, 50, 54, 57, 59, 61, 72, 75, 76, 76, 78, 79, 82, "…", 767, 771, 773, 777, 811], "ζ = 1/2*": [40, 42, 47, 51, 51, 57, 59, 63, 64, 65, 67, 68, 71, 77, 80, "…", 770, 770, 775, 786, 787], "ζ = 1": [29, 33, 39, 43, 43, 44, 46, 50, 53, 61, 62, 64, 72, 76, 77, 77, "…", 758, 778, 779, 781, 805]}, "(0, 0, ζ)": {"ζ = 0": [0, 0, 0, 37, 38, 48, 50, 54, 61, 61, 72, 75, 75, 76, 78, 79, 81, "…", 758, 773, 777, 810, 815], "ζ = 1/4*": [14, 17, 29, 36, 38, 38, 50, 56, 57, 60, 70, 72, 73, 74, 78, 78, "…", 758, 773, 775, 811, 814], "ζ = 1/2": [26, 26, 32, 32, 38, 38, 52, 52, 58, 58, 67, 67, 72, 72, 78, 78, 83, 83, 89, 89, 96, 96, 96, 96, 100, 100, 105, 105, 113, 113, "…", 747, 747, 751, 751, 757, 757, 773, 773, 813, 813]}}, "density_of_states": {"bin_width_cm-1": 50, "percent_of_modes": [4, 15, 14, 12, 8, 8, 5, 9, 5, 0, 0, 0, 5, 6, 4, 6, 0]}, "mean_frequency_cm-1": 307, "mean_frequency_by_element_cm-1": {"Ba": 89, "La": 131, "Te": 180, "O": 394}, "debye_temperature_of_the_mean_frequency_K": 590, "widest_gap_cm-1": 140, "branch_groups": [{"branches": 86, "range_cm-1": [0, 337], "kinetic_energy_percent": {"O": 49, "Te": 30, "La": 14}}, {"branches": 18, "range_cm-1": [343, 460], "kinetic_energy_percent": {"O": 92}}, {"branches": 28, "range_cm-1": [600, 815], "kinetic_energy_percent": {"O": 90}}], "zero_point_energy_meV_per_atom": 57.2, "vibrational_free_energy_meV_per_atom": {"50 K": 57, "100 K": 54, "200 K": 39, "298 K": 17, "600 K": -90, "1000 K": -288}, "vibrational_entropy_J_per_K_mol_atoms": {"50 K": 3.1, "100 K": 8.7, "200 K": 18.4, "298 K": 25.8, "600 K": 41.2, "1000 K": 53.4}, "isochoric_heat_capacity_J_per_K_mol_atoms": {"50 K": 5.4, "100 K": 11.0, "200 K": 17.0, "298 K": 20.0, "600 K": 23.4, "1000 K": 24.3}, "isochoric_specific_heat_at_298_K_J_per_g_K": 0.345, "mean_on_site_force_constant_N_per_m": {"Ba": 82, "La": 170, "Te": 483, "O": 193}, "rms_displacement_along_one_axis_at_298_K_Å": {"Ba": 0.118, "La": 0.085, "Te": 0.092, "O": 0.123}, "rms_displacement_along_one_axis_at_0_K_Å": {"Ba": 0.042, "La": 0.034, "Te": 0.036, "O": 0.065}, "rms_displacement_by_axis_at_298_K_Å": {"Ba": {"a": 0.13, "b": 0.134, "c": 0.082}, "La": {"a": 0.085, "b": 0.087, "c": 0.08}, "Te": {"a": 0.089, "b": 0.092, "c": 0.096}, "O": {"a": 0.116, "b": 0.137, "c": 0.112}}}, "structure": {"cell": {"a": 19.132, "b": 6.056, "c": 13.326, "beta": 107.97}, "sites": [["Ba", "4c", 0.25, 0.25, 0], ["La", "8f", 0.1746, 0.2251, 0.6692], ["Te", "4e", 0, 0.7063, 0.25], ["Te", "8f", 0.0541, 0.2521, 0.03], ["Te", "8f", 0.1423, 0.2455, 0.3397], ["O", "8f", 0.0599, 0.0987, 0.7071], ["O", "8f", 0.0647, 0.4639, 0.587], ["O", "8f", 0.0819, 0.2891, 0.9052], ["O", "8f", 0.1489, 0.1621, 0.1087], ["O", "8f", 0.1683, 0.2405, 0.4857], ["O", "8f", 0.2015, 0.4836, 0.3202], ["O", "8f", 0.2118, 0.0307, 0.3291]], "relaxed_in": "r²SCAN", "starting_structure": "a calculated one from the Materials Project"}, "ground_state": {"method": "r²SCAN", "program": "dft", "energy_above_hull_meV_per_atom": 0, "magnetic_order": "none"}, "notes_on_the_results": {"notes": ["The zone's boundary is listed only where a wave doubles the cell. The softest mode there has 49% of its kinetic energy on Te, 20% on La, 17% on O and 14% on Ba, and moves the atoms mostly along a."]}, "run_times": {"this_property": ["r²SCAN single point, 307 runs: from 16 s (44 atoms, 24 k-points) to 5.2 min (88 atoms, 12 k-points) on 16 vCPUs, summing to 5.6 h.", "r²SCAN DFPT permittivity and Born charges with their ground state (44 atoms, 16 k-points, further k-points of its own for the field's response): 45 s on 16 vCPUs (Intel Xeon 6975P-C).", "phonopy, phonon spectrum and thermal properties from given force constants (44 atoms): 15 s on 4 vCPUs (AMD EPYC).", "phonopy, phonon density of states from given force constants (44 atoms): 6 s on 4 vCPUs (AMD EPYC).", "phonopy, phonon dispersion from given force constants (44 atoms): 2 s on 4 vCPUs (AMD EPYC).", "Together these used 89 vCPU-hours."]}}